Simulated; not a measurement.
{"formula": "Sr8As2N3", "space_group": "C2/m", "property": "Bader charges", "method": {"name": "r²SCAN+rVV10, with Bader's analysis of the density", "program": "our DFT code", "known_error": "In our tests on over 100 crystals, our DFT code's and VASP's mean charges of an element differed by 0.01 e in the median, and by about 0.3 e at most, in perchlorates, where our DFT code's match a calculation with all the electrons."}, "notes": ["Sites are numbered by element in the order of the structure's list, and are given only where an element's atoms differ by 0.05 e or more.", "A Bader charge is not an oxidation state: in a salt it's usually smaller, and in an alloy it also counts how the atoms share the space.", "Our own script averages the atoms' charges, and gives any maximum of the density on a bond between two like atoms of a non-metal or metalloid to those atoms.", "Electrons between the atoms, as in an electride, count as an atom's unless the density has a maximum there.", "The remaining notes are on the crystal's structure and ground state.", "r²SCAN+rVV10 can give a metal moments that are too large, or that the real one lacks, and can choose the wrong order."], "caution": "The crystal's structure or ground state is in some doubt; see the notes after the results.", "values": {"mean_charges_e": {"Sr": 1.33, "As": -2.13, "N": -2.03}, "charges_of_unlike_sites_e": {"Sr1": 1.37, "Sr2": 1.31, "Sr3": 1.32}, "mean_basin_volumes_Å3": {"Sr": 23.0, "As": 57.3, "N": 23.4}, "electrons_outside_the_atoms_per_formula_unit": 0.28}, "structure": {"cell": {"a": 15.06, "b": 7.785, "c": 6.76, "beta": 108.68}, "sites": [["Sr", "4i", 0.0947, 0, 0.4015], ["Sr", "4i", 0.3942, 0, 0.5492], ["Sr", "8j", 0.103, 0.2294, 0.8964], ["As", "4i", 0.262, 0, 0.8196], ["N", "2a", 0, 0, 0], ["N", "4h", 0, 0.2556, 0.5]], "relaxed_in": "r²SCAN+rVV10", "starting_structure": "a calculated one from the Alexandria database"}, "ground_state": {"method": "r²SCAN+rVV10", "program": "our DFT code", "energy_above_hull_meV_per_atom": 110, "magnetic_order": "ferromagnetic", "kind_of_order_is_decided_in_this_method": false}, "notes_on_the_results": {"notes": ["The density has maxima away from the nuclei, whose 0.28 electrons per formula unit belong to no atom.", "The remaining notes are on the crystal's structure and ground state.", "The magnetic order is undecided, since no order with opposed spins was tried."]}, "run_times": {"this_property": ["Our DFT code, r²SCAN+rVV10 single point with Bader charges (13 atoms, 256 k-points, spin-polarised): 46 s on 16 vCPUs (AMD EPYC)."]}}